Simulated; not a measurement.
{"formula": "Ca2Zn5Si3", "space_group": "P4mm", "property": "optical response and colour of a metal", "method": {"name": "r²SCAN", "program": "dft", "known_error": "In our tests on 21 metals, its reflectance near 633 nm missed the measured one by 4 percentage points in the median, but by 19 to 28 in copper, TiN and AuAl₂, and in an earlier test by 38 in VN."}, "notes": ["The spectrum is that of independent particles, without local fields or spin–orbit coupling. The free electrons' damping isn't calculated, but taken as 0.1 eV. The transitions between bands are smeared by 0.1 eV, and their lifetimes, which would smooth peaks and dips, are left out.", "A reflectance is a flat surface's at normal incidence, and the colour is that of its mirror reflection in daylight. They and ε are means over polarisations. The film is free-standing and has that mean ε, and the sunlight is AM1.5G. The sphere is far smaller than the wavelength, and a value for a range is a mean over photon energy.", "The lowest plasmon is taken as the first energy at which ε₁ rises through zero with an ε₂ under 2, or under 5 if that zero is sharp. The strongest peak of energy loss can lie far higher. Over 8 eV ε₁ often grazes zero, so the plasmon can be many eV wide, and another zero could have counted. Its energy hasn't been tested against measurement."], "structure": {"cell": {"a": 4.11, "c": 10.561}, "sites": [["Ca", "1a", 0, 0, 0], ["Ca", "1b", 0.5, 0.5, 0.5044], ["Zn", "1a", 0, 0, 0.3891], ["Zn", "2c", 0.5, 0, 0.2487], ["Zn", "2c", 0.5, 0, 0.7531], ["Si", "1a", 0, 0, 0.6161], ["Si", "1b", 0.5, 0.5, 0.1124], ["Si", "1b", 0.5, 0.5, 0.8899]], "relaxed_in": "r²SCAN", "starting_structure": "a guess, made by putting other elements into another crystal's structure, and relaxing or resizing it with learned potentials"}, "values": {"unscreened_plasma_energy_of_free_electrons_eV": 4.33, "least_unscreened_plasma_energy_over_polarisations_eV": 2.18, "polarisation_of_plasmon_and_onset": "across c", "lowest_plasmon_eV": 13.96, "interband_onset_eV": null, "reflectance_percent": {"450 nm": 54, "550 nm": 46, "633 nm": 46, "650 nm": 46}, "permittivity_at_633_nm": {"ε1": 5.7, "ε2": 19}, "interband_ε2": {"0.5 eV": 11, "0.75 eV": 10, "1 eV": 20, "1.25 eV": 19, "1.5 eV": 17, "2 eV": 18, "3 eV": 22, "5 eV": 7.6}, "colour_CIELAB": {"L*": 74, "a*": 2, "b*": -7, "C*": 7}, "sunlight_absorbed_by_an_opaque_piece_percent": 47, "daylight_through_a_10_nm_film_percent": 25, "width_of_hyperbolic_range_eV": 0.51, "absorption_of_a_small_sphere_in_water_um2_per_um3": {"400 to 700 nm": 9.9, "700 to 1350 nm": 7.2}, "mean_interband_ε2_from_800_to_2500_nm": 16}, "ground_state": {"method": "r²SCAN", "program": "dft", "energy_above_hull_meV_per_atom": 0, "magnetic_order": "none"}, "notes_on_the_results": {"notes": ["The free electrons' plasma energy is 4.33 eV (5.1 across c and 2.2 along c). The plasmon is given for light polarised across c, where the crystal conducts best. That polarisation's ε₁ first rises through zero at 1.20 eV, but with an ε₂ of 10 that is too damped to count as a plasmon. The lowest zero that is sharp, or has little loss, is the plasmon at 13.96 eV.", "Up to 8 eV, the mean ε₂ of the transitions between bands has local peaks of 21 at 1.3 eV, 21 at 1.8 eV and 24 at 2.8 eV. For light polarised across c, the ε₂ of the transitions between bands is already over 1 at 0.3 eV, the lowest energy that is looked at, so no onset is given. A clear window, in which it stays under 1 just above the plasmon, is looked for only where the plasmon lies under 5 eV.", "At 633 nm, by axis, ε is 7.4 + 11i across c and 2.4 + 35i along c. Depending on the polarisation, it reflects 38% across c and 61% along c, a contrast of 23 points.", "Between 0.5 and 5 eV, a small sphere of it in water absorbs with its most prominent peak at 1.15 eV, where its cross-section for each volume is 8.6 μm² per μm³ and ε is −2.2 + 10i for the polarisation that absorbs most. By 5 eV that cross-section has risen further, to 65. The sphere's plasmon needs ε₁ near −3.5 and a small ε₂.", "From 0.43 eV to 0.94 eV the crystal is hyperbolic: ε₁ is negative for one polarisation and positive for another, and in both larger in size than ε₂. The loss matters least at 0.56 eV, where ε is −66 + 26i across c and 26 + 6.6i along c. Its lower end is set by the positive ε₁, and just beyond it ε is 8.4 + 10i along c. Its upper end is set by the positive ε₁, and just beyond it ε is 41 + 43i along c."]}, "run_times": {"this_property": ["r²SCAN single point with independent-particle optics (10 atoms, 324 k-points, 63 empty bands, k·p interpolation between the k-points): 17 min on 4 vCPUs (AMD EPYC)."]}}